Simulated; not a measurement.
{"formula": "CsCr3Se3", "space_group": "P6_3/m", "property": "relaxed structure and formation energy", "method": {"name": "r²SCAN", "program": "dft", "known_error": "On compounds other than oxides and halides in our tests, it missed measured formation enthalpies by 0.06 eV per atom and volumes by 1.6% on average. Its competing phases and elements may have used any of our builds. Put on one zero, their energies agreed within 0.13 meV per atom in nine of ten, but about one magnetic run in fifty ended in another state."}, "notes": ["A learned potential took the relaxation's first steps, and DFT finished it. No distortion of lower symmetry was looked for, except any that an order of spins or orbitals brings, so the crystal may be unstable against one.", "The hull is built from a list of measured and predicted phases of these elements, in the same method. Most of those were relaxed by a learned potential and then loosely by DFT, which in a few left the potential's cell as it was.", "In our tests the cohesive energies of 22 transition metals missed by 0.4 eV per atom on average, and a compound carries its elements' errors in proportion.", "The formation energy is relative to bcc Cs, antiferromagnetic bcc Cr and trigonal Se.", "Our list of phases has no other structure of this formula, so none was compared.", "r²SCAN can choose the wrong magnetic order, or give one to a crystal that really has none."], "caution": "Some of these results are doubtful; see the notes after them.", "structure": {"cell": {"a": 9.642, "c": 4.542}, "sites": [["Cs", "2c", "1/3", "2/3", 0.25], ["Cr", "6h", 0.0294, 0.1935, 0.25], ["Se", "6h", 0.3251, 0.2749, 0.25]], "relaxed_in": "r²SCAN", "before_relaxation": {"source": "a guess, made by putting other elements into another crystal's structure, and relaxing or resizing it with learned potentials", "space_group": "P6_3/m", "cell": {"a": 9.678, "c": 4.132}, "sites": [["Cs", "2c", "1/3", "2/3", 0.25], ["Cr", "6h", 0.0206, 0.1537, 0.25], ["Se", "6h", 0.3162, 0.2732, 0.25]]}}, "values": {"formation_energy_eV_per_atom": -0.878, "energy_above_hull_meV_per_atom": 0, "cohesive_energy_eV_per_atom": 3.55, "band_gap_eV": 0.9, "gap_is_direct": true, "least_direct_gap_eV": 0.9, "density_g_per_cm3": 4.77, "volume_Å3_per_atom": 26.12, "magnetic_order": "antiferromagnetic", "kind_of_order_is_decided_in_this_method": true, "net_moment_μB_per_formula_unit": 0.0, "dimensions_of_bonding": 3, "is_polar": false, "nearest_neighbours_Å": {"Cr–Se": 2.54, "Cs–Se": 3.74}, "neighbours": {"Cs": "9 Se (3 at 3.74 and 6 at 3.80 Å)", "Cr": "4 Se (1 at 2.54, 1 at 2.55 and 2 at 2.56 Å) and 6 Cr (4 at 2.86 and 2 at 3.02 Å)", "Se": "4 Cr (1 at 2.54, 1 at 2.55 and 2 at 2.56 Å) and 3 Cs (1 at 3.74 and 2 at 3.80 Å)"}, "lowest_mixture_of_other_formulas": [{"formula": "CsCr3Se5", "space_group": "C2/m", "share_of_atoms": 0.643, "formation_energy_eV_per_atom": -1.003, "structure_is_by_analogy": true}, {"formula": "Cs2CrSe2", "space_group": "Immm", "share_of_atoms": 0.179, "formation_energy_eV_per_atom": -1.12, "structure_is_from": "our own calculations"}, {"formula": "Cr", "share_of_atoms": 0.179}], "energy_above_that_mixture_meV_per_atom": -33}, "notes_on_the_results": {"notes": ["Through its 4 Se, Cr shares edges with 4 Cr, and corners with 4 Cr (Cr–Se–Cr 73 to 125°). That count leaves out Cs.", "The band gap is direct, at M.", "Without a U, the gap in r²SCAN of a compound with moments on an open d shell can be several times too narrow."]}, "run_times": {"relaxation_and_ground_state": ["The learned potential PET-OMat, first guess at the structure, which DFT may not use (14 atoms): 10 s on 4 vCPUs (AMD EPYC).", "r²SCAN single point, 5 runs (14 atoms): from 8 s (160 k-points, light settings) to 15 s (54 k-points, spin-polarised) on 4 vCPUs (AMD EPYC), summing to 54 s.", "r²SCAN single point, 37 runs: from 6 s (14 atoms, 144 k-points, spin-polarised, light settings) to 97 s (14 atoms, 160 k-points, spin-polarised, light settings) on 16 vCPUs, summing to 21 min.", "r²SCAN relaxation, 15 runs (spin-polarised): from 11 s (14 atoms, 144 k-points, 5 steps) to 7.2 min (14 atoms, 144 k-points, 17 steps) on 16 vCPUs, summing to 20 min.", "r²SCAN single point (14 atoms, 160 k-points, spin-polarised, light settings): 2.6 min on 16 vCPUs (Intel Xeon).", "r²SCAN single point with band energies, 2 runs (14 atoms, 128 k-points, spin-polarised): 21 s (bands at 12 k-points) and 52 s (bands at 56 k-points) on 16 vCPUs (Intel Xeon).", "Together these used 12 vCPU-hours."]}}